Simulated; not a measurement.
{"formula": "La2Ag2O2TeSe", "space_group": "P4mm", "property": "lattice thermal conductivity", "of": {"temperature_K": 300}, "method": {"name": "the phonons' Boltzmann equation with three-phonon, four-phonon and isotope scattering, and wave-like tunnelling between branches, on forces from r²SCAN", "program": "The DFT code, phono3py 4.13 and FourPhonon 1.3, with our own scripts for the force constants", "known_error": "In our test of r²SCAN near 300 K on 7 crystals with such strongly damped phonons, it was typically a factor of 1.4 from the measured value, and mostly too low."}, "notes": ["Te and Se are ordered here on sites with like surroundings, over which a real sample may mix them at random. The conductivity is the ordered model's. Scattering by disorder is left out, so the disordered alloy's may be several times lower, above all where it mixes unlike masses.", "The conductivity is a mean over directions, for the perfect lattice as it is at 0 K, whether or not that survives to this temperature.", "The force constants were fitted to the forces in 140 randomly displaced supercells, with Born charges found by perturbation theory with r²SCAN.", "The strongest bonds set the cubic forces' share, which says little of a loosely held atom.", "The carriers' medians are weighted by the heat that each mode carries, and that of the free path needn't be the product of the other two. These medians follow whichever modes still carry the heat, so more scattering can raise them.", "The carriers' speed along a direction is only its part that way, and the figures that name no direction are of the mean.", "Branches are counted from the lowest at each wavevector.", "The phonons' mesh has 1,575 wavevectors, and a listed mode's share of the heat is that of all its equivalent wavevectors together. The modes nearest Γ also stand for the longer waves that the mesh misses, so their shares, and those of the lowest frequencies, depend on the mesh.", "Tunnelling between branches is in the conductivity, and is left out of the shares of the heat and of the medians.", "An element's sites are numbered in the order in which the structure lists them.", "Wavevectors q are in the reciprocal axes of the conventional cell.", "The values leave out spin–orbit coupling.", "The remaining notes are on the crystal's structure and ground state.", "r²SCAN puts Cu's and Ag's filled d levels too high, so such a compound's gap is typically 0.6 to 1.1 eV too narrow, and can close.", "With spin–orbit coupling a gap in r²SCAN is usually too narrow, so it needn't be nearer the real one than the gap without."], "caution": "Some of these results are doubtful; see the notes after them.", "values": {"conductivity_W_per_m_K": 1.4, "conductivity_by_axis_W_per_m_K": {"a": 1.8, "b": 1.8, "c": 0.58}, "isotopically_pure_conductivity_W_per_m_K": 1.4, "conductivity_in_100_nm_grains_W_per_m_K": 1.2, "conductivity_by_axis_within_one_100_nm_grain_W_per_m_K": {"a": 1.7, "b": 1.7, "c": 0.41}, "frequency_below_which_heat_is_carried_in_100_nm_grains_cm-1": {"50%": 112, "90%": 366}, "percent_of_heat_by_the_lowest_three_branches_in_100_nm_grains": 26, "lattice_thermal_diffusivity_mm2_per_s": 0.76, "isochoric_heat_capacity_MJ_per_m3_K": 1.81, "heat_carriers": {"median_free_path_nm": 3.1, "median_speed_km_per_s": 2.1, "median_lifetime_ps": 1.2, "percent_of_heat_capacity_that_carries_half_the_heat": 5.9}, "heat_carriers_along_the_best_direction": {"median_speed_km_per_s": 1.7, "median_lifetime_ps": 1.1, "percent_of_heat_capacity_that_carries_half_the_heat": 4.7}, "heat_carriers_along_the_worst_direction": {"median_speed_km_per_s": 2.0, "median_lifetime_ps": 13, "percent_of_heat_capacity_that_carries_half_the_heat": 0.07}, "frequency_below_which_heat_is_carried_cm-1": {"50%": 96, "90%": 359}, "percent_of_heat_by_frequency_cm-1": {"0 to 50": 33, "50 to 100": 19, "100 to 150": 6, "150 to 200": 4, "200 to 250": 0, "250 to 300": 7, "300 to 350": 18, "350 to 400": 6, "400 to 450": 4, "over 450": 4}, "percent_of_heat_by_branch": {"1": 11, "2": 9, "3": 12, "4": 2, "5": 3, "6": 2, "7 to 24": 60}, "modes_that_carry_the_most_heat": [{"branch": 3, "at": "q = (0, 0, 1/7)", "equivalent_wavevectors": 2, "frequency_cm-1": 17, "speed_km_per_s": 3.4, "lifetime_ps": 69, "percent_of_heat": 3.4}, {"branch": 3, "at": "q = (1/15, 0, 0)", "equivalent_wavevectors": 4, "frequency_cm-1": 23, "speed_km_per_s": 3.9, "lifetime_ps": 20, "percent_of_heat": 3.0}, {"branch": 1, "at": "q = (1/15, 0, 1/7)", "equivalent_wavevectors": 8, "frequency_cm-1": 14, "speed_km_per_s": 1.9, "lifetime_ps": 44, "percent_of_heat": 2.4}, {"branch": 3, "at": "q = (1/15, 0, 1/7)", "equivalent_wavevectors": 8, "frequency_cm-1": 28, "speed_km_per_s": 3.5, "lifetime_ps": 9.1, "percent_of_heat": 1.8}, {"branch": 1, "at": "q = (1/15, 0, 0)", "equivalent_wavevectors": 4, "frequency_cm-1": 11, "speed_km_per_s": 2.1, "lifetime_ps": 28, "percent_of_heat": 1.2}, {"branch": 21, "at": "q = (1/15, 0, 1/7)", "equivalent_wavevectors": 8, "frequency_cm-1": 326, "speed_km_per_s": 12, "lifetime_ps": 0.79, "percent_of_heat": 1.1}, {"branch": 2, "at": "q = (1/15, 0, 1/7)", "equivalent_wavevectors": 8, "frequency_cm-1": 16, "speed_km_per_s": 2.1, "lifetime_ps": 13, "percent_of_heat": 0.9}, {"branch": 1, "at": "q = (1/15, 1/15, 1/7)", "equivalent_wavevectors": 8, "frequency_cm-1": 17, "speed_km_per_s": 1.8, "lifetime_ps": 15, "percent_of_heat": 0.7}], "heat_capacity_weighted_anharmonic_linewidth_percent_of_frequency": 6.9, "cubic_forces_at_classical_thermal_displacements_percent_of_harmonic": 18, "four_phonon_percent_of_heat_carrying_phonons_scattering": 14, "tunnelling_percent_of_conductivity": 12}, "structure": {"cell": {"a": 4.183, "c": 9.701}, "sites": [["Ag", "2c", 0.5, 0, 0], ["La", "1a", 0, 0, 0.3555], ["La", "1b", 0.5, 0.5, 0.5995], ["O", "2c", 0.5, 0, 0.4788], ["Te", "1a", 0, 0, 0.7943], ["Se", "1b", 0.5, 0.5, 0.1888]], "relaxed_in": "r²SCAN", "starting_structure": "a calculated one from the Open Quantum Materials Database"}, "ground_state": {"method": "r²SCAN", "program": "dft", "energy_above_hull_meV_per_atom": 3, "magnetic_order": "none"}, "notes_on_the_results": {"notes": ["The conductivity would be 17% higher without four-phonon scattering, and 2% lower in the relaxation-time approximation.", "Our own correction for the longest sound waves, which phono3py's mesh samples poorly, gives 6% of the conductivity.", "The grains' walls are taken to scatter every phonon. The conductivity in grains includes 0.16 W/(m K) of tunnelling, which was calculated again with the walls' scattering added to the modes' widths. The values by axis within one grain include tunnelling.", "Tunnelling isn't calculated again for the mean values without four-phonon scattering and with one isotope of each element, but is held at 0.16 W/(m K).", "By the fitted force constants, the lowest optical mode at Γ is 44 cm⁻¹, moving the atoms mostly perpendicular to c, with 63% of its kinetic energy on Ag and 33% on La (17% on La1 and 16% on La2); and the lowest mode of the waves that double the cell, at Z, is 30 cm⁻¹, moving the atoms mostly perpendicular to c, with 42% of its kinetic energy on Ag, 36% on La (20% on La2 and 16% on La1) and 19% on Te. Under 40 cm⁻¹ the fit can be off by tens of cm⁻¹, and can hide a weak instability. A mode can be low because its atoms are heavy, so these shares needn't show which atom is held most loosely.", "At 300 K its phonons are strongly damped. Heat then also shifts their frequencies, which is left out, and can change the value by a third or more.", "A separate calculation of its harmonic spectrum, by frozen waves, found no imaginary mode at its own wavevectors."]}, "run_times": {"this_property": ["Drawing of randomly displaced supercells: 2 s on 4 vCPUs (Intel Xeon).", "r²SCAN single point, 68 runs: from 9 s (40 atoms, 8 k-points) to 30 s (40 atoms, 3×3×3 k-mesh) on 16 vCPUs, summing to 15 min.", "r²SCAN single point, 76 runs: from 18 s (24 atoms, 12 k-points) to 43 s (32 atoms, 12 k-points) on 4 vCPUs (AMD EPYC), summing to 33 min.", "r²SCAN DFPT permittivity and Born charges with their ground state (8 atoms, 100 k-points, further k-points of its own for the field's response): 84 s on 4 vCPUs (AMD EPYC).", "phono3py and FourPhonon, phonon Boltzmann transport with three-phonon scattering and randomly sampled four-phonon processes, after a fit of force constants to given forces (8 atoms, 1,575 three-phonon q-points): 3.2 min on 16 vCPUs (Intel Xeon).", "Together these used 7.3 vCPU-hours."]}}